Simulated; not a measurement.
{"formula": "C16H16I2O14Zn2", "space_group": "C2", "property": "band gap", "method": {"name": "HSE06, without phonons or spin–orbit coupling, but for the values that name the coupling", "program": "dft"}, "notes": ["The change that spin–orbit coupling makes to the gap is from HSE06 made self-consistent with it.", "Coordinates of k are in the reciprocal axes of the conventional cell."], "structure": {"cell": {"a": 10.79, "b": 9.592, "c": 11.205, "beta": 98.89}, "sites": [["Zn", "2a", 0, 0.0063, 0], ["Zn", "2a", 0, 0.4265, 0], ["H", "4c", 0.0567, 0.8098, 0.3663], ["H", "4c", 0.1052, 0.1, 0.7731], ["H", "4c", 0.1141, 0.6718, 0.0384], ["H", "4c", 0.147, 0.3261, 0.8503], ["H", "4c", 0.1706, 0.5891, 0.1523], ["H", "4c", 0.1624, 0.1868, 0.6785], ["H", "4c", 0.1752, 0.0171, 0.3066], ["H", "4c", 0.2142, 0.455, 0.9213], ["C", "4c", 0.0268, 0.7453, 0.6463], ["C", "4c", 0.0452, 0.6505, 0.5568], ["C", "4c", 0.0835, 0.8517, 0.8486], ["C", "4c", 0.1126, 0.7583, 0.7518], ["C", "4c", 0.1522, 0.5667, 0.5763], ["C", "4c", 0.1756, 0.1978, 0.1273], ["C", "4c", 0.2214, 0.6775, 0.7673], ["C", "4c", 0.2407, 0.5805, 0.6797], ["O", "4c", 0.0127, 0.9575, 0.8209], ["O", "4c", 0.0956, 0.5969, 0.0924], ["O", "4c", 0.1076, 0.3019, 0.1313], ["O", "4c", 0.133, 0.4152, 0.8886], ["O", "4c", 0.1254, 0.8254, 0.9572], ["O", "4c", 0.1692, 0.1697, 0.764], ["O", "4c", 0.1621, 0.1032, 0.0469], ["I", "4c", 0.1813, 0.4178, 0.4461]], "relaxed_in": "r²SCAN+rVV10", "starting_structure": "a measured one from the Crystallography Open Database"}, "values": {"band_gap_eV": 4.24, "gap_type": "indirect, but nearly direct", "valence_top_at": "zone-boundary point k = (0, 0, 0.5)", "conduction_bottom_at": "zone-boundary point k = (0.5, 0.5, −0.5)", "least_direct_gap_eV": 4.27, "least_direct_gap_at": "zone-boundary point k = (0, 0, 0.5)", "band_gap_with_spin_orbit_eV": 4.15, "least_direct_gap_with_spin_orbit_eV": 4.18}, "ground_state": {"method": "r²SCAN+rVV10", "program": "dft", "energy_above_hull_meV_per_atom": 155, "band_gap_eV": 3.48, "band_gap_with_spin_orbit_eV": 3.4, "magnetic_order": "none"}, "notes_on_the_results": {"on_the_method": {"known_error": "In our tests on crystals other than halides to which it gave 4 to 6 eV, HSE06 missed 14 measured band gaps by 0.4 eV on average, nearly always too narrow, and 28 edges of absorption by as much, either way."}}, "run_times": {"this_property": ["HSE06 single point with band energies, 2 runs (50 atoms): 62 s (9 k-points, bands at 3 k-points) and 95 s (12 k-points, bands at 4 k-points) on 16 vCPUs (AMD EPYC).", "HSE06+SOC single point with band energies (50 atoms, 9 k-points, bands at 3 k-points): 7.1 min on 32 vCPUs (AMD EPYC).", "Together these used 4.5 vCPU-hours."]}}